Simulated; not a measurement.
{"film": "amorphous In–Ga–Zn oxide (In:Ga:Zn = 2:3:1)", "defect": "an oxygen vacancy", "method": "Plane-wave PAW DFT in VASP 6.6.1, with the potentials In_d, Ga_d_GW, Zn, O and H, at 450 eV, in a periodic amorphous cell of about 72 metal atoms, made self-consistent at the one k-point (¼, ¼, ¼). Each run begins with a rough one in PBEsol, which in a charged cell gives a BRMIX warning, as it starts from neutral atoms. Every run is a single point at a structure that r²SCAN relaxed in our DFT code, in a cell that a learned potential had quenched. A defect's structure is a minimum from a search about one site. It needn't be the lowest there, nor its charge the stable one. The cell has one defect for about 100 O, and a uniform background cancels any charge. Its O are matched to the perfect film's by the least movement, which also names any vacant site, and a distance from the defect is from the nearest of that site and its H. The O K edge is the absorption of X-rays by one O's 1s electron, in the dipole approximation, as the mean of three polarisations. The cell is made self-consistent, without spin, with a whole 1s electron or half of one taken from that O and from the cell, in the meta-GGA r²SCAN or LAK. With that density held, the empty levels are found at four special k-points. A line's energy is its level, plus the cost in total energy of the whole hole in the same functional, plus one constant for each method, which puts crystalline ZnO's highest peak at 537.6 eV, the median of seven published spectra, which span 1.1 eV. Lines are Gaussians, 1 eV wide at half height, and there are no vibrations or excitations of a second electron. Everything is for 528 to 548 eV. The edge is where the cross-section first reaches 0.25 Mb, the mean energy is weighted by it, and a peak is a maximum that stands out by 3% of the highest. An initial-state shift is the depth of r²SCAN's 1s level with no hole, less the mean in the perfect cell. For that, the levels of the half of the atoms that lie furthest from the defect are aligned with the perfect cell's. The O is the hydroxyl's, or at a vacancy the one within 4 Å whose level the vacancy changes most, up or down. It's compared with the O at the same site of the perfect film. A film's spectrum would be the mean over all its O. The initial-state shifts aren't corrected for the charged defect's periodic images or background. In, Ga and Zn count as bonded to O within 2.65, 2.35 and 2.5 Å, and to H within 2.45, 2.2 and 2.25, and H to O within 1.3.", "film's_making": "The film is modelled by 8 cubic, periodic and stoichiometric cells of 174 atoms, with no surface and no hydrogen of their own. A learned potential cooled each from a melt, at 10 K/ps from 1,900 to 700 K, at no pressure. r²SCAN relaxed the cells to zero pressure, though a cube keeps a shear stress of about 1 GPa, and aged them: it put a vacancy (neutral, and +2) or a proton at each O, or a hydride beside each metal atom, relaxed, undid that and relaxed again, and kept any form that was over 0.04 eV lower with no O–O or metal–metal bond. A wider search can still find lower ones. A sputtered or ALD film isn't made so, and its structure may differ.", "known_errors": "At three sites in r²SCAN with a whole hole, a 3×3×3 mesh in place of the four k-points changed the cross-section by 1% on average, and moved the edge and peaks by at most 0.1 eV, though a faint peak can come or go. No larger cell was tried, and no second code has repeated a spectrum.", "lab_check": "Six measured peaks of crystalline β-Ga₂O₃, In₂O₃ and Mg(OH)₂ were compared with our nearest ones. On the scale that we had fixed beforehand, from the highest peaks of ZnO and MgO, r²SCAN's with a whole hole were 1.0 eV off on average, or 30% of the peaks' spacing, which misses our bar of 15%. That matched different peaks of MgO, so after seeing the spectra we set the scale here on ZnO alone. On it the miss is 0.5 eV (15%) with a whole hole in either functional, which is no fresh test. Half a hole does as well on the oxides, but gives no separate first peak in the hydroxide. The heights weren't checked, and we found no measured spectrum of a film like these or of a defect.", "series": "O K edges: oxygen vacancies in amorphous In–Ga–Zn oxide (In:Ga:Zn = 2:3:1)", "cell": {"name": "cell 4, site 168", "atoms_with_no_defect": "In24 Ga36 Zn12 O102", "side_Å": 13.04, "film's_density_g/cm³": 5.81}, "charge": "+2", "metals_about_the_vacant_site_in_the_perfect_film": "In2Ga", "atoms_within_4_Å_of_the_defect_or_described_below,_by_their_numbers_in_this_cell,_xyz_in_Å": "the vacant site: 0.00 0.00 0.00; In 21: 1.17 0.79 1.03; O 141: -0.03 -1.09 1.61; Ga 50: -0.41 -2.02 0.09; O 170: -1.23 1.34 1.12; In 7: -2.24 0.91 -0.68; O 114: 1.55 1.81 -0.83; O 126: -1.99 -1.61 -0.62; O 72: -1.02 1.12 -2.27; Ga 30: 0.83 1.15 -2.45; Zn 64: -1.63 -0.02 2.48; O 140: 0.85 -2.86 -0.78; O 82: 1.26 -0.55 -3.01; O 100: 2.98 -0.18 1.45; Zn 61: 2.08 -2.12 -2.13; O 81: 1.82 2.00 2.51; O 104: -0.40 0.26 3.96", "about_this_form": ["The film doesn't go back once this defect is undone, so its changes include a lasting rearrangement."], "O": "atom 170", "is": "the most changed O within 4 Å", "neighbours_(and_how_many_O_each_metal_has)": "Zn at 1.96 Å (4 O), In at 2.11 Å (5 O), In at 2.23 Å (6 O), In at 2.46 Å (5 O)", "from_the_defect_Å": 2.14, "in_the_perfect_film": "Zn at 1.88 Å (4 O), In at 2.07 Å (5 O), In at 2.09 Å (6 O)", "moved_from_there_Å": 0.88, "initial-state_shift_in_r²SCAN_eV": 1.03, "of_which_the_change_from_the_perfect_film_eV": 1.4, "absorption_in_the_perfect_film": {"cross-section_in_Mb_at_every_0.5_eV_from_528_eV": {"r²SCAN, whole hole": "0.00 0.00 0.00 0.00 0.00 0.02 0.08 0.25 0.57 0.83 0.95 0.99 0.95 0.82 0.64 0.50 0.48 0.57 0.59 0.56 0.53 0.51 0.52 0.55 0.59 0.61 0.57 0.45 0.37 0.39 0.43 0.47 0.47 0.43 0.43 0.42 0.37 0.35 0.35 0.36 0.36", "r²SCAN, half a hole": "0.00 0.00 0.00 0.00 0.02 0.05 0.13 0.28 0.48 0.68 0.85 1.00 1.13 1.08 0.84 0.63 0.63 0.66 0.65 0.66 0.64 0.62 0.62 0.65 0.68 0.74 0.68 0.54 0.50 0.50 0.53 0.54 0.52 0.53 0.51 0.45 0.41 0.40 0.40 0.40 0.40", "LAK, whole hole": "0.00 0.00 0.00 0.00 0.01 0.03 0.10 0.29 0.61 0.84 0.98 1.03 0.95 0.77 0.58 0.46 0.48 0.57 0.56 0.51 0.50 0.49 0.49 0.52 0.56 0.58 0.54 0.44 0.37 0.39 0.43 0.46 0.44 0.42 0.42 0.40 0.36 0.35 0.35 0.36 0.36"}, "peaks_in_eV_(and_Mb)": {"r²SCAN, whole hole": "533.4 (0.99), 536.8 (0.60), 540.5 (0.61), 543.7 (0.48)", "r²SCAN, half a hole": "534.1 (1.14), 537.4 (0.66), 540.6 (0.74), 543.4 (0.54)", "LAK, whole hole": "533.4 (1.03), 536.6 (0.58), 540.5 (0.58), 543.6 (0.46)"}, "edge_eV": {"r²SCAN, whole hole": 531.5, "r²SCAN, half a hole": 531.42, "LAK, whole hole": 531.42}, "mean_energy_eV": {"r²SCAN, whole hole": 538.54, "r²SCAN, half a hole": 538.69, "LAK, whole hole": 538.47}}, "absorption_with_the_defect": {"cross-section_in_Mb_at_every_0.5_eV_from_528_eV": {"r²SCAN, whole hole": "0.00 0.00 0.00 0.00 0.00 0.02 0.07 0.26 0.79 1.23 1.15 0.94 0.84 0.64 0.50 0.45 0.48 0.57 0.62 0.67 0.73 0.77 0.70 0.59 0.51 0.45 0.41 0.36 0.32 0.31 0.30 0.30 0.31 0.33 0.35 0.37 0.36 0.35 0.36 0.42 0.47", "r²SCAN, half a hole": "0.00 0.00 0.00 0.00 0.01 0.04 0.12 0.37 0.84 1.18 1.19 1.17 1.02 0.79 0.60 0.55 0.61 0.68 0.71 0.77 0.91 0.96 0.87 0.74 0.64 0.58 0.51 0.43 0.39 0.37 0.36 0.36 0.36 0.39 0.41 0.42 0.40 0.39 0.41 0.46 0.49", "LAK, whole hole": "0.00 0.00 0.00 0.00 0.00 0.03 0.09 0.37 0.91 1.20 1.06 0.90 0.78 0.59 0.48 0.45 0.49 0.56 0.60 0.65 0.71 0.73 0.64 0.55 0.49 0.42 0.39 0.35 0.30 0.29 0.29 0.30 0.32 0.34 0.36 0.36 0.35 0.35 0.37 0.42 0.46"}, "peaks_in_eV_(and_Mb)": {"r²SCAN, whole hole": "532.6 (1.26), 538.4 (0.77)", "r²SCAN, half a hole": "532.7 (1.21), 538.4 (0.97)", "LAK, whole hole": "532.5 (1.20), 538.3 (0.74)"}, "edge_eV": {"r²SCAN, whole hole": 531.48, "r²SCAN, half a hole": 531.32, "LAK, whole hole": 531.36}, "mean_energy_eV": {"r²SCAN, whole hole": 538.13, "r²SCAN, half a hole": 538.16, "LAK, whole hole": 538.09}}, "change_from_the_perfect_film_eV": {"edge": {"r²SCAN, whole hole": -0.02, "r²SCAN, half a hole": -0.1, "LAK, whole hole": -0.06}, "mean energy": {"r²SCAN, whole hole": -0.41, "r²SCAN, half a hole": -0.53, "LAK, whole hole": -0.38}}, "run_times": ["r²SCAN ground state, with core levels and field gradients, in VASP, 2 runs (173 to 174 atoms): 665 to 674 s each on 16 vCPUs (AMD EPYC, Intel Xeon).", "r²SCAN single point with a core hole, and its absorption at that density, in VASP, 2 runs (173 to 174 atoms): 1,459 to 3,009 s each on 16 vCPUs (AMD EPYC, Intel Xeon).", "r²SCAN single point with half a core hole, and its absorption at that density, in VASP, 2 runs (173 to 174 atoms): 1,522 to 2,785 s each on 16 vCPUs (AMD EPYC).", "LAK single point with a core hole, and its absorption at that density, in VASP, 2 runs (173 to 174 atoms): 2,284 to 2,569 s each on 16 vCPUs (AMD EPYC, Intel Xeon).", "LAK ground state, with core levels and field gradients, in VASP, 2 runs (173 to 174 atoms): 725 to 785 s each on 16 vCPUs (AMD EPYC)."]}